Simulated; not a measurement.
{"series": "Defects on N's site in cubic BN, at a charge of +2, as scatterers of heat", "what_changes": "the guest", "about": "These values are gathered from the members' own records, and the series may have further members that aren't given here. A pair of members is compared in the methods that have both. The methods disagree on it if two put it in opposite orders, each by more than any stated margin, and it's otherwise too close to tell if one is within that margin. Signs are counted likewise. A percentage is null where the mean size is within the margin. Agreement between methods doesn't show that they're right.", "quantities": [{"quantity": "the thermal resistivity that 1e20 defects per cm³ add at 300 K, in m K/kW", "methods_and_checks": ["Each value is from VASP's force constants in that method, our T-matrix for one defect, and phono3py's Boltzmann equation, with our own sum over the three lowest branches. HSE06 and PBEsol take part of their force constants from r²SCAN, so the three aren't independent. Scattering by free carriers is left out, and for dopants that give them the measured added resistivity is typically four times r²SCAN's. For other impurities r²SCAN's is typically off by a factor of 1.6, either way. Both missed our pass mark of 1.5. Defects nearly always lower the conductivity, so the tally of signs says little here."], "members": [{"member": "H", "note": "It's rough in HSE06, for a reason that its own record gives.", "r²SCAN": 1.81, "HSE06": 1.7}, {"member": "F", "r²SCAN": 1.24, "HSE06": 1.17, "PBEsol": 1.2}, {"member": "Si", "r²SCAN": 1.35, "HSE06": 1.27, "PBEsol": 1.32}, {"member": "Cl", "r²SCAN": 1.18, "HSE06": 1.08, "PBEsol": 1.14}, {"member": "As", "note": "It's rough in r²SCAN and HSE06, for a reason that its own record gives.", "r²SCAN": 3.36, "HSE06": 2.77}], "agreement": {"all methods": {"on_each_member's_sign": {"agree": 5, "disagree": 0}, "on_each_pair's_order": {"agree": 10, "disagree": 0}}, "HSE06 against r²SCAN": {"on_each_member's_sign": {"agree": 5, "disagree": 0}, "on_each_pair's_order": {"agree": 10, "disagree": 0}, "mean_difference": -0.19, "mean_absolute_difference_as_percent_of_the_mean_size": 10.6, "mean_absolute_difference_in_changes_between_members_as_percent_of_their_mean_size": 21.7}, "PBEsol against r²SCAN": {"on_each_member's_sign": {"agree": 3, "disagree": 0}, "on_each_pair's_order": {"agree": 3, "disagree": 0}, "mean_difference": -0.0367, "mean_absolute_difference_as_percent_of_the_mean_size": 2.9, "mean_absolute_difference_in_changes_between_members_as_percent_of_their_mean_size": 5.9}}}, {"quantity": "the fall in the conductivity, as a mean over directions, at 300 K with 1e20 defects per cm³, in per cent", "methods_and_checks": ["Each value is from VASP's force constants in that method, our T-matrix for one defect, and phono3py's Boltzmann equation, with our own sum over the three lowest branches. HSE06 and PBEsol take part of their force constants from r²SCAN, so the three aren't independent. Scattering by free carriers is left out, and for dopants that give them the measured added resistivity is typically four times r²SCAN's. For other impurities r²SCAN's is typically off by a factor of 1.6, either way. Both missed our pass mark of 1.5. Defects nearly always lower the conductivity, so the tally of signs says little here."], "members": [{"member": "H", "note": "It's rough in HSE06, for a reason that its own record gives.", "r²SCAN": 58.8, "HSE06": 59.9}, {"member": "F", "r²SCAN": 49.4, "HSE06": 50.7, "PBEsol": 50.4}, {"member": "Si", "r²SCAN": 51.6, "HSE06": 52.7, "PBEsol": 52.8}, {"member": "Cl", "r²SCAN": 48.3, "HSE06": 48.8, "PBEsol": 49.1}, {"member": "As", "note": "It's rough in r²SCAN and HSE06, for a reason that its own record gives.", "r²SCAN": 72.6, "HSE06": 70.9}], "agreement": {"margin": 1.0, "all methods": {"on_each_member's_sign": {"agree": 5, "disagree": 0}, "on_each_pair's_order": {"agree": 10, "disagree": 0}}, "HSE06 against r²SCAN": {"on_each_member's_sign": {"agree": 5, "disagree": 0}, "on_each_pair's_order": {"agree": 10, "disagree": 0}, "mean_difference": 0.46, "mean_absolute_difference_as_percent_of_the_mean_size": 2.0, "mean_absolute_difference_in_changes_between_members_as_percent_of_their_mean_size": 11.4}, "PBEsol against r²SCAN": {"on_each_member's_sign": {"agree": 3, "disagree": 0}, "on_each_pair's_order": {"agree": 3, "disagree": 0}, "mean_difference": 1.0, "mean_absolute_difference_as_percent_of_the_mean_size": 2.0, "mean_absolute_difference_in_changes_between_members_as_percent_of_their_mean_size": 12.1}}}, {"quantity": "the guest's mean stiffness against being moved alone, as a change in per cent from that of the atom that it replaces", "methods_and_checks": ["Each value is from VASP's force constants in that method, our T-matrix for one defect, and phono3py's Boltzmann equation, with our own sum over the three lowest branches. HSE06 and PBEsol take part of their force constants from r²SCAN, so the three aren't independent. Scattering by free carriers is left out, and for dopants that give them the measured added resistivity is typically four times r²SCAN's. For other impurities r²SCAN's is typically off by a factor of 1.6, either way. Both missed our pass mark of 1.5."], "members": [{"member": "H", "note": "It's rough in HSE06, for a reason that its own record gives.", "r²SCAN": -89.0, "HSE06": -89.0}, {"member": "F", "r²SCAN": -75.0, "HSE06": -76.0, "PBEsol": -75.0}, {"member": "Si", "r²SCAN": -29.0, "HSE06": -31.0, "PBEsol": -28.0}, {"member": "Cl", "r²SCAN": -27.0, "HSE06": -27.0, "PBEsol": -27.0}, {"member": "As", "note": "It's rough in r²SCAN and HSE06, for a reason that its own record gives.", "r²SCAN": -4.0, "HSE06": -6.0}], "agreement": {"margin": 2.0, "all methods": {"on_each_member's_sign": {"agree": 5, "disagree": 0}, "on_each_pair's_order": {"agree": 9, "disagree": 0, "too_close_to_tell": 1}}, "HSE06 against r²SCAN": {"on_each_member's_sign": {"agree": 5, "disagree": 0}, "on_each_pair's_order": {"agree": 9, "disagree": 0, "too_close_to_tell": 1}, "mean_difference": -1.0, "mean_absolute_difference_as_percent_of_the_mean_size": 2.2, "mean_absolute_difference_in_changes_between_members_as_percent_of_their_mean_size": 2.8}, "PBEsol against r²SCAN": {"on_each_member's_sign": {"agree": 3, "disagree": 0}, "on_each_pair's_order": {"agree": 2, "disagree": 0, "too_close_to_tell": 1}, "mean_difference": 0.333, "mean_absolute_difference_as_percent_of_the_mean_size": 0.8, "mean_absolute_difference_in_changes_between_members_as_percent_of_their_mean_size": 2.1}}}]}